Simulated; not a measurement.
{"formula": "CaY2S4", "space_group": "Pnma", "property": "orbital make-up of the electronic states", "method": {"name": "r²SCAN, with Löwdin's projections of the states", "program": "our DFT code", "known_error": "In our tests on 61 crystals, our DFT code and VASP agreed within 0.05 eV on a centre and 1 point on a share nine times in ten, but another choice of orbitals often changes a share by 10 to 60% of itself, and typically moves a centre by 0.1 eV, or by 0.3 for an early metal's d and 0.7 for a metal's p."}, "notes": ["Our DFT code projects the states on free atoms' orbitals, made orthogonal by Löwdin's method, and our own script averages over energy, so counts and shares are approximate.", "A shell's centre is the mean energy of the middle 80% of its filled states, over all its element's atoms, and its marks are the means around their 10% and 90% points. Its count includes its share of the bonds, so a formally empty shell has one too.", "Energies are from the valence-band top, and states are counted down to −17 eV. A shell may have gaps between its marks, so its centre is a mean and needn't be a level. Weight in a distant band can pull a mark far out, and the centre too.", "The shares of the highest filled and the lowest empty state are means over any states that are degenerate with them. Those within 0.3 eV can differ, since a flatter band nearby can outweigh that state.", "The rest of the states lies in shells that aren't named, such as most elements' outer s, or in no orbital, as between the atoms. Most metals' empty p shells aren't projected on, so their neighbours' counts and shares take in part of that weight.", "The empty d shell of Ca is projected on for the shares, and not for the counts.", "The d shells of Ca and Y are wide enough to take in part of the neighbours' states, so their weight in the filled states can be too high.", "The remaining notes are on the crystal's structure and ground state.", "The gap in r²SCAN is typically 20 to 30% too narrow, by our tests."], "caution": "The crystal's structure or ground state is in some doubt; see the notes after the results.", "structure": {"cell": {"a": 12.997, "b": 3.898, "c": 13.133}, "sites": [["Ca", "4c", 0.1298, 0.25, 0.0819], ["Y", "4c", 0.3541, 0.25, 0.2967], ["Y", "4c", 0.3917, 0.25, 0.9168], ["S", "4c", 0.0288, 0.25, 0.8824], ["S", "4c", 0.2442, 0.25, 0.4744], ["S", "4c", 0.2821, 0.25, 0.737], ["S", "4c", 0.4672, 0.25, 0.1173]], "relaxed_in": "r²SCAN", "starting_structure": "a calculated one from the Materials Project"}, "values": {"filled_shells": {"Y 4d": {"electrons_per_atom": 1.7, "centre_eV": null, "lower_mark_eV": null, "upper_mark_eV": -1.2}, "S 3p": {"electrons_per_atom": 4.9, "centre_eV": -1.87, "lower_mark_eV": -3.1, "upper_mark_eV": -0.7}}, "shares_within_0.3_eV_of_the_valence_band_top_percent": {"S 3p": 93, "Y 4d": 3, "Ca 3d": 2, "the rest": 2}, "shares_within_0.3_eV_of_the_conduction_band_bottom_percent": {"Y 4d": 62, "Ca 3d": 25, "S 3p": 6, "the rest": 7}, "shares_of_the_highest_filled_state_percent": {"S 3p": 96, "Ca 3d": 2, "Y 4d": 1, "the rest": 2}, "shares_of_the_lowest_empty_state_percent": {"Y 4d": 62, "Ca 3d": 27, "S 3p": 5, "the rest": 7}}, "ground_state": {"method": "r²SCAN", "program": "our DFT code", "energy_above_hull_meV_per_atom": 0, "magnetic_order": "none"}, "notes_on_the_results": {"notes": ["Part of Y 4d lies far down, among the s bands, which pull its lower mark down to −11.5 eV, and can pull its centre too, which comes out at −3.26 eV, so neither is given as a value.", "The remaining notes are on the crystal's structure and ground state.", "Learned potentials relaxed some other structures of this formula and put them higher, and DFT didn't calculate them, so one may still be lower."]}, "run_times": {"this_property": ["Our DFT code, r²SCAN single point with density of states, 2 runs (28 atoms, 63 k-points, 350-point k-mesh for the density of states): 52 to 56 s each on 16 vCPUs (AMD EPYC).", "Of these, the runs added for the analysis of the shells (methods run: r²SCAN) used 14 vCPU-minutes.", "Of these, the runs added for the analysis of the band edges (methods run: r²SCAN) used 15 vCPU-minutes.", "A calculation may also rest on runs that weren't added for it."]}}